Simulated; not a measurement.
{"formula": "NaLi2AsO4", "space_group": "Pmn2_1", "property": "spin–orbit splittings at the band edges", "method": {"name": "r²SCAN with spin–orbit coupling", "program": "dft", "known_error": "In our tests on 11 semiconductors with no atom heavier than tellurium, r²SCAN's split-off energies were typically 5% under the measured ones (in Carrier and Wei, arXiv:cond-mat/0403409), while its gaps are usually too narrow, and its spin splittings have had only one test against measurement (Sakano et al., arXiv:1205.3005)."}, "notes": ["The bands, and so the gap, were made self-consistent with spin–orbit coupling, with no atom moved.", "Coordinates of k are in the reciprocal axes of the conventional cell.", "The remaining notes are on the crystal's structure and ground state.", "The gap in r²SCAN is typically 20 to 30% too narrow, by our tests."], "values": {"r²SCAN_gap_without_the_coupling_eV": 4.94, "r²SCAN_gap_with_the_coupling_eV": 4.94, "valence_top_at": "zone-boundary point k = (0, 0.5, 0)", "conduction_bottom_at": "Γ", "valence_spin_splitting_meV": 0, "valence_spin_splitting_coefficient_α_eV_Å": "under 0.05", "conduction_spin_splitting_meV": 0, "conduction_spin_splitting_coefficient_α_eV_Å": "under 0.05"}, "structure": {"cell": {"a": 6.999, "b": 5.174, "c": 5.025}, "sites": [["Na", "2a", 0, 0.2149, 0], ["Li", "4b", 0.2497, 0.3209, 0.4847], ["As", "2a", 0, 0.8105, 0.4751], ["O", "2a", 0, 0.1332, 0.5384], ["O", "2a", 0, 0.7691, 0.1399], ["O", "4b", 0.1977, 0.6722, 0.6044]], "relaxed_in": "r²SCAN", "starting_structure": "a calculated one from the Materials Project"}, "ground_state": {"method": "r²SCAN", "program": "dft", "energy_above_hull_meV_per_atom": 0, "magnetic_order": "none"}, "notes_on_the_results": {"notes": ["Without the coupling, neither edge is a threefold level that lies clear of the other bands, so no split-off energy is given.", "Spins at the valence edge: the band's two branches lie within 1 meV of each other. Near the zone-boundary point k = (0, 0.5, 0) they have no splitting that is linear in k, or one with a coefficient under 0.05 eV Å. The fit gives about 0.013, which is too small to be resolved here.", "Spins at the conduction edge: the band's two branches lie within 1 meV of each other. Near Γ they have no splitting that is linear in k, or one with a coefficient under 0.05 eV Å."]}, "run_times": {"this_property": ["r²SCAN+SOC single point with band energies (16 atoms, 72 k-points, with a search for the band edges over many further k-points): 52 s on 16 vCPUs (AMD EPYC)."]}}